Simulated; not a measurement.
{"formula": "K3USi2O8", "space_group": "P-3m1", "property": "refractive index and optical absorption", "method": {"name": "r²SCAN+U by independent particles, moved to HSE06's gap, without excitons, local fields, phonons or spin–orbit coupling", "program": "dft", "known_error": "We have no test on magnets, and in our tests on 54 other crystals with direct gaps over 1.2 eV, it missed the refractive index measured below the gap by 3% on average."}, "notes": ["In a magnet one shift for all transitions is crude, and those within an ion's own shell, which colour many such crystals, are missing. With uranium, spin–orbit coupling could lower the edge by anything from almost nothing to about 1.2 eV, and no value from this spectrum is corrected for that. If p, d or f levels of uranium form a band edge, spin–orbit coupling mixes them, which can brighten a weak or forbidden transition, though not one that parity forbids. r²SCAN+U misplaces the f levels of uranium, so the transitions from or to them are unreliable.", "Spin–orbit coupling, which is left out, splits a partly filled f shell, and may change the gap and this spectrum markedly.", "The onsets share the error of HSE06's gap. We have no test on such magnets, and in our tests on four magnetic dioxides of actinides HSE06 missed the measured gap by 0.3 eV on average.", "The remaining notes are on the crystal's structure and ground state.", "The ground state's moments on uranium are the spins alone, without the orbital moments that spin–orbit coupling brings. The real moments on uranium, and their order, may be quite different, or they may vanish.", "In our tests on UO₂, CeO₂ and CeF₃, the gap in r²SCAN+U was about 1 to 3 eV too narrow (against the measured gaps in Chen and Kaltsoyannis, J. Phys. Chem. C 126, 11426, 2022; Lukens et al., Chemical Science, 2023; and Itoh et al., Journal of Luminescence, 2009).", "With spin–orbit coupling a gap in r²SCAN+U is usually too narrow, so it needn't be nearer the real one than the gap without.", "r²SCAN+U can choose the wrong magnetic order, or give one to a crystal that really has none."], "caution": "The crystal's structure or ground state is in some doubt; see the notes after the results.", "structure": {"cell": {"a": 5.652, "c": 8.05}, "sites": [["K", "1a", 0, 0, 0], ["K", "2d", "1/3", "2/3", 0.2384], ["U", "1b", 0, 0, 0.5], ["Si", "2d", "1/3", "2/3", 0.7348], ["O", "2d", "1/3", "2/3", 0.9297], ["O", "6i", 0.1768, 0.8232, 0.6574]], "relaxed_in": "r²SCAN+U (U = 1 eV on uranium)", "starting_structure": "a calculated one from the Alexandria database"}, "values": {"refractive_index_at_long_wavelengths": 1.72, "electronic_permittivity": 2.95, "refractive_index_at_589_nm": 1.75, "refractive_index_at_589_nm_by_polarisation": {"across c": 1.75, "along c": 1.76}, "birefringence_at_long_wavelengths": 0.012, "birefringence_at_589_nm": 0.014, "abbe_number": 28, "onset_of_direct_absorption_at_1_per_μm_eV": 4.13, "onset_above_band_gap_eV": 0.13, "onset_of_direct_absorption_at_10_per_μm_eV": 4.22, "direct_absorption_at_589_nm_per_μm": 0, "efficiency_of_an_ideal_solar_cell_0.5_μm_thick_by_direct_absorption_percent": 0.0}, "ground_state": {"method": "r²SCAN+U", "program": "dft", "energy_above_hull_meV_per_atom": 48, "magnetic_order": "ferromagnetic", "kind_of_order_is_decided_in_this_method": false}, "notes_on_the_results": {"notes": ["Every transition is moved up by 1.23 eV, which makes the least direct gap 4.03 eV, as in HSE06. The band gap in HSE06 is 4.00 eV, and without phonons nothing is absorbed between the two.", "The transition across r²SCAN+U's least direct gap, at L, is forbidden or nearly so: its Kane energy 2|p|²/m is under 0.01 eV. No transition at that point up to 3.0 eV higher has a mean Kane energy of 1 eV.", "The polarisations' onsets lie close together: their spread, from where one reaches 1 per μm to where all do, is 0.06 eV.", "Up to 11 eV, the mean ε₂, smoothed by 0.1 eV, has peaks of 1.5 at 4.8 eV, 1.4 at 5.8 eV and 1.2 at 6.8 eV.", "The remaining notes are on the crystal's structure and ground state.", "The magnetic order is undecided, since the lowest states are too close to rank with confidence.", "The gap depends on the order: in r²SCAN+U and on the same k-points, another state, with opposed spins and no net moment, has a gap that is 0.06 eV wider."]}, "run_times": {"this_property": ["HSE06 single point with band energies, 2 runs (14 atoms, 36 k-points, bands at 3 k-points, spin-polarised): 45 s to 1.7 min each on 16 vCPUs.", "PBEsol+U single point, 2 runs (14 atoms, 18 k-points, spin-polarised): 8 to 12 s each on 4 vCPUs (Intel Xeon).", "PBEsol+U search for the lowest filling of the orbitals (14 atoms, 18 k-points, spin-polarised, light settings): 53 s on 4 vCPUs (Intel Xeon).", "r²SCAN+U single point with independent-particle optics, 2 runs (14 atoms, 288 k-points, spin-polarised): 25 s (1 k-point for the optics, 36 empty bands) and 2.0 min (59 empty bands, k·p interpolation between the k-points) on 16 vCPUs.", "Together these used 83 vCPU-minutes."]}}